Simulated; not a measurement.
{"formula": "C13H10ClNO", "space_group": "P-1", "property": "refractive index and optical absorption", "method": {"name": "r²SCAN+rVV10 by independent particles, moved to HSE06's gap, without excitons, local fields, phonons or spin–orbit coupling", "program": "dft", "known_error": "In our tests on three crystals of molecules or rare-gas atoms the refractive index was 6 to 9% too high, partly because their relaxed cells are denser than the measured ones."}, "notes": ["Local fields, which are strong in a molecule or a molecular ion, would lower the index most along its bonds, and can halve the birefringence, though they hardly changed a carbonate's.", "The onsets rest on HSE06's gap, which is too narrow in such crystals, and leave out excitons, which lower a real edge and so take back much of that error, or reverse it. In our two tests, that gap lay 0.3 and 0.4 eV above the measured edge of absorption.", "Coordinates of k are in the reciprocal axes of the conventional cell.", "The remaining notes are on the crystal's structure and ground state.", "In a crystal of molecules, the gap in r²SCAN+rVV10 was typically 35 to 45% narrower than by G₀W₀ in our tests."], "structure": {"cell": {"a": 5.39, "b": 7.402, "c": 13.276, "alpha": 104.2, "beta": 97.86, "gamma": 90.79}, "sites": [["C", "2i", 0.0357, 0.4154, 0.1584], ["C", "2i", 0.0708, 0.4897, 0.668], ["C", "2i", 0.1289, 0.593, 0.771], ["C", "2i", 0.1512, 0.6214, 0.3649], ["C", "2i", 0.2019, 0.9946, 0.6708], ["C", "2i", 0.2052, 0.0898, 0.7752], ["C", "2i", 0.2568, 0.5251, 0.1895], ["C", "2i", 0.3153, 0.6284, 0.293], ["C", "2i", 0.3907, 0.0271, 0.1799], ["C", "2i", 0.3912, 0.1195, 0.2844], ["C", "2i", 0.4047, 0.8896, 0.6405], ["C", "2i", 0.4077, 0.0782, 0.8501], ["C", "2i", 0.4181, 0.7863, 0.5301], ["H", "2i", 0.0364, 0.7442, 0.5055], ["H", "2i", 0.0431, 0.0061, 0.6133], ["H", "2i", 0.0495, 0.174, 0.7978], ["H", "2i", 0.2011, 0.4911, 0.6129], ["H", "2i", 0.2333, 0.038, 0.1219], ["H", "2i", 0.3, 0.6799, 0.7959], ["H", "2i", 0.2355, 0.2019, 0.3087], ["H", "2i", 0.3824, 0.5322, 0.1333], ["H", "2i", 0.4085, 0.1513, 0.9316], ["H", "2i", 0.4859, 0.7154, 0.3169], ["O", "2i", 0.3793, 0.2461, 0.5021], ["N", "2i", 0.1922, 0.7276, 0.4696], ["Cl", "2i", 0.0396, 0.7157, 0.9707]], "relaxed_in": "r²SCAN+rVV10", "starting_structure": "a measured one from the Crystallography Open Database"}, "values": {"refractive_index_at_long_wavelengths": 1.85, "electronic_permittivity": 3.41, "refractive_index_at_589_nm": 1.91, "refractive_index_at_589_nm_by_polarisation": {"at 16° from b": 1.62, "at 8° from a": 1.9, "at 34° from c": 2.16}, "birefringence_at_long_wavelengths": 0.465, "birefringence_at_589_nm": 0.545, "abbe_number": 17, "onset_of_direct_absorption_at_1_per_μm_eV": 4.07, "onset_above_band_gap_eV": 0.05, "onset_of_direct_absorption_at_10_per_μm_eV": 4.12, "direct_absorption_at_589_nm_per_μm": 0, "efficiency_of_an_ideal_solar_cell_0.5_μm_thick_by_direct_absorption_percent": 0.0}, "ground_state": {"method": "r²SCAN+rVV10", "program": "dft", "energy_above_hull_meV_per_atom": 225, "magnetic_order": "none"}, "notes_on_the_results": {"notes": ["Every transition is moved up by 0.76 eV, which makes the least direct gap 4.06 eV, as in HSE06. The band gap in HSE06 is 4.02 eV, and without phonons nothing is absorbed between the two.", "The transition across r²SCAN+rVV10's least direct gap, at the zone-boundary point k = (0.5, −0.5, 0), is forbidden or nearly so: its Kane energy 2|p|²/m is under 0.01 eV. The first transition at that point whose mean Kane energy is 1 eV or more lies 0.05 eV higher. But absorption is strong just above that gap, so the transition across the least direct gap doesn't describe the edge.", "Some polarisation reaches 1 per μm at 4.06 eV, and at 4.79 eV all of them do, a spread of 0.73 eV. The first polarisation lies at 38° from c and the last at 24° from b, 75° apart.", "Up to 11 eV, the mean ε₂, smoothed by 0.1 eV, has 5 peaks, of which the lowest in energy and the most prominent are 4.5 at 4.3 eV, 4.4 at 5.4 eV, 6.2 at 6.2 eV and 2.0 at 10.4 eV.", "The remaining notes are on the crystal's structure and ground state.", "Its volume ends 7% smaller than in the measured structure from which it began. The calculation leaves out thermal and zero-point expansion."]}, "run_times": {"this_property": ["HSE06 single point with band energies (52 atoms, 12 k-points, bands at 6 k-points): 61 s on 16 vCPUs (Intel Xeon).", "r²SCAN+rVV10 single point with independent-particle optics (52 atoms, 36 k-points, 18-point k-mesh for the optics, 204 bands, k·p interpolation between the k-points): 62 s on 16 vCPUs (Intel Xeon).", "r²SCAN+rVV10 single point with independent-particle optics (52 atoms, 36 k-points, 1 k-point for the optics, 73 empty bands): 36 s on 16 vCPUs (Intel Xeon).", "Together these used 42 vCPU-minutes."]}}